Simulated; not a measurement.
{"formula": "V12MoAu3", "space_group": "Pmmm", "property": "electric field gradients and quadrupole couplings", "method": {"name": "r²SCAN", "program": "dft", "known_error": "These runs use the DFT code's usual PAW data, as the ground state did."}, "notes": ["The gradients are for atoms at rest. Vzz is the tensor's principal value of largest size. A coupling is the size of eQVzz/h, for the isotope's tabulated quadrupole moment Q (Stone, IAEA, INDC(NDS)-0833, 2021). A site's number counts its element's sites in the structure's order.", "Spin–orbit coupling is left out, which can move the gradients at and beside Au. In our tests it moved some heavy elements' by next to nothing, and Bi's in Bi₂Se₃ by over half.", "The gradients are those of the magnetic state, whose order, uneven filling of the orbitals or slight distortion can give a site a gradient or an asymmetry that the structure's symmetry forbids. Where it makes a site's atoms differ, the largest is given. An NQR line leaves out the hyperfine field of that order, which would split it.", "The remaining notes are on the crystal's structure and ground state.", "r²SCAN can give a metal moments that are too large, or that the real one lacks, and can choose the wrong order."], "caution": "Some of these results are doubtful; see the notes after them.", "values": {"sites": {"V1": {"Vzz_1e21_V_per_m2": -2.14, "asymmetry": 0.42, "isotope": "51V", "quadrupole_coupling_size_MHz": 2.69, "highest_NQR_line_MHz": 0.567}, "V2": {"Vzz_1e21_V_per_m2": -0.58, "asymmetry": 0.63, "isotope": "51V", "quadrupole_coupling_size_MHz": 0.73, "highest_NQR_line_MHz": 0.15}, "V3": {"Vzz_1e21_V_per_m2": -2.49, "asymmetry": 0.3, "isotope": "51V", "quadrupole_coupling_size_MHz": 3.13, "highest_NQR_line_MHz": 0.663}, "V4": {"Vzz_1e21_V_per_m2": -0.38, "asymmetry": 0.6, "isotope": "51V", "quadrupole_coupling_size_MHz": 0.476, "highest_NQR_line_MHz": 0.098}, "V5": {"Vzz_1e21_V_per_m2": -1.31, "asymmetry": 0.0, "isotope": "51V", "quadrupole_coupling_size_MHz": 1.65, "highest_NQR_line_MHz": 0.353}, "Mo": {"Vzz_1e21_V_per_m2": -1.19, "asymmetry": 0.64, "isotope": "95Mo", "quadrupole_coupling_size_MHz": 0.634, "highest_NQR_line_MHz": 0.178}, "Au1": {"Vzz_1e21_V_per_m2": 2.42, "asymmetry": 0.71, "Vzz_axis": "along a", "isotope": "197Au", "quadrupole_coupling_size_MHz": 32.0, "highest_NQR_line_MHz": 17.3}, "Au2": {"Vzz_1e21_V_per_m2": -0.75, "asymmetry": 0.16, "Vzz_axis": "along a", "isotope": "197Au", "quadrupole_coupling_size_MHz": 9.98, "highest_NQR_line_MHz": 5.01}}}, "structure": {"cell": {"a": 4.853, "b": 4.853, "c": 9.692}, "sites": [["V", "2m", 0, 0.2562, 0], ["V", "2n", 0, 0.2493, 0.5], ["V", "2s", 0.5, 0, 0.1238], ["V", "2s", 0.5, 0, 0.3751], ["V", "4x", 0.2547, 0.5, 0.2445], ["Mo", "1f", 0.5, 0.5, 0], ["Au", "1h", 0.5, 0.5, 0.5], ["Au", "2q", 0, 0, 0.2485]], "relaxed_in": "r²SCAN", "starting_structure": "a calculated one from the Alexandria database"}, "ground_state": {"method": "r²SCAN", "program": "dft", "energy_above_hull_meV_per_atom": 22, "magnetic_order": "antiferromagnetic"}, "notes_on_the_results": {"notes": ["By Löwdin's projections in the DFT code, Au1's d orbitals hold 9.43 electrons, and dxy + dx²−y² − (dxz + dyz)/2 − dz² is 0.00, with z along the axis of Vzz; Au2's d orbitals hold 9.41 electrons, and dxy + dx²−y² − (dxz + dyz)/2 − dz² is 0.00, with z along the axis of Vzz. These counts move charge from anions to cations, so they compare only between sites with like neighbours, and to about 0.03 electron. A positive imbalance makes Vzz more positive, but uneven p orbitals, which aren't counted, often outweigh it.", "The gradient at Au1 and Au2 is less sure than the known error says. Those of linear gold(I) were 11 to 38% too small, and those of square-planar gold(III) up to 1.9 mm/s off, most of all where the measured one is near zero.", "At V1, V2, V3, V4, V5 and Mo, a coarser mesh of k-points may change the gradient by up to a quarter, or by 0.04 × 10²¹ V/m² where it is small.", "The remaining notes are on the crystal's structure and ground state.", "In its magnetic order, a distortion shifts atoms by up to 0.01 Å, which is averaged out in the structure that is given."]}, "run_times": {"this_property": ["r²SCAN single point with electric field gradients (16 atoms, 800 k-points, spin-polarised): 9.1 min on 16 vCPUs (Intel Xeon).", "r²SCAN single point with electric field gradients on a coarser k-mesh as a check (16 atoms, 384 k-points, spin-polarised): 4.7 min on 16 vCPUs (Intel Xeon).", "r²SCAN single point (16 atoms, 384 k-points, spin-polarised): 5.5 min on 16 vCPUs (AMD EPYC).", "Together these used 5.1 vCPU-hours."]}}